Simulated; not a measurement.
{"material": "amorphous SiO₂/largely crystalline HfO₂ with an oxide layer of 50% Tl and 50% Y", "family": "dipole layers between amorphous silica and largely crystalline hafnia", "design": {"dopant": "Y", "codopant": "Tl", "share": 50}, "added_cations_1e14_per_cm2": {"Tl": 3.63, "Y": 3.63}, "method": "Learned potentials made this structure. NEP89 quenched the two films, and PET-MAD relaxed them, and then, with every mass set to 25 u, melted the middle of the stack at 5000 K, held it at 3200 K for 4.5 ps, cooled it to 1400 K in 9 ps and then to 100 K, and relaxed it. r²SCAN at 500 eV (PAW, Γ point, dipole correction) then relaxed it for up to 12 steps, towards 0.12 eV/Å. Atoms tagged 0 stayed where the potentials put them, and those tagged 2 moved as one body. The undoped stacks' and crystalline oxides' values were calculated beforehand in the DFT code, with the same PAW files. A threshold shift is the vacuum step of a blank, which is the same stack with a layer of HfO₂, less this stack's.", "check_against_measurements": "This method missed its check: for six elements, differences between mean shifts were 0.32 V off, where 0.25 was allowed and predicting no change gives 0.44. That supports a large change's direction, and not its size. The other quantities are unchecked. No measured shift was compared for Tl. Measured with Y alone, in other stacks: −0.14 V for 0.1 nm of its oxide, and −0.22 V for 0.7 nm (Zheng et al., IEEE Transactions on Electron Devices, 2022).", "limits": "There is no silicon channel, gate metal or fixed charge, and the layer was put at the interface by hand. The potentials have no explicit long-range electrostatics. PET-MAD's energies favour large dipoles more than r²SCAN's do, so it probably exaggerates differences between layers. The slab's free faces can set its gap. The melt's height is fixed by an assumed volume for each oxide, which the added thickness mostly repeats.", "note": "This is one small glass. Its step scatters from glass to glass by 0.6 to 1.2 V, depending on the layer, so only the mean of many is a prediction. A state's shares are as the DFT code divides it among the atoms, and another division would give other shares.", "zero_of_the_shifts": "The blank only adds HfO₂ to HfO₂, which should shift nothing, yet its vacuum step lies 0.26 ± 0.05 V from that of the stack with no layer, for an unknown cause. So the zero of these shifts is unsure by about that much, and those from the blank were mostly more negative than the measured ones.", "threshold_shift_of_all_cells_V": {"mean": -0.823, "standard_error": 0.08, "cells": 124, "mean_from_the_stack_with_no_layer": -0.56}, "r2SCAN": {"vacuum_step_hafnia_less_silica_eV": -2.258, "slab_gap_eV": 3.151, "highest_filled_state_shares": {"O": 0.95, "Si": 0.04, "Hf": 0.0, "Tl": 0.0, "Y": 0.01}, "lowest_empty_state_shares": {"O": 0.38, "Si": 0.0, "Hf": 0.45, "Tl": 0.16, "Y": 0.0}, "threshold_shift_V": 0.64, "largest_force_left_eV_per_angstrom": 0.064, "dopants": {"Tl": {"effective_coordination_number": 3.5, "oxygen_bond_angstrom": 2.559, "share_of_its_oxygens_on_Si": 0.28, "share_of_its_oxygens_on_Hf": 0.72}, "Y": {"effective_coordination_number": 4.54, "oxygen_bond_angstrom": 2.219, "share_of_its_oxygens_on_Si": 0.39, "share_of_its_oxygens_on_Hf": 0.61}}, "Si_O_Si_bridges": 45, "oxygens_on_one_Si": 6, "O_O_bonds": 0}, "structure_from_the_learned_potentials": {"cell_angstrom": [10.5, 10.5, 29.0], "elements": "O O O O Si O Si O O O O O Si O O Si Si Si O Si Si O O O Si O Si O O Si O O O Si O O O O O Si Si O O Si O O O O O Si Si O O O O O O Si Si O Si O O O Si Si O O Si O O Si O O Hf Hf O O O O O O O O O Hf Hf O Hf O Hf Hf Hf Hf O O Hf O Hf O O O O O O O O Hf Hf O Hf Hf Hf O O O Hf O O O O O O Hf O Hf O O O O O O Hf Hf O O O Hf O O O O Hf Hf O Tl O Y O Tl O Tl O O Y Tl Y O Y O", "tags": "1011000011011110101110010000111011011111000100010111010000001110010100101121121211222112121112222122121112122222112222212112111112122121111222121111111111111111", "positions_angstrom": [[2.734, 7.392, 10.215], [8.443, 6.073, 7.725], [6.186, 5.305, 12.294], [4.307, 9.469, 10.686], [9.724, 2.888, 8.207], [2.887, 0.908, 7.911], [4.263, 3.494, 6.879], [10.034, 6.24, 5.715], [0.686, 9.284, 10.089], [1.958, 3.008, 12.737], [4.219, 4.968, 6.212], [10.19, 6.322, 10.185], [3.635, 1.762, 9.145], [4.417, 5.413, 10.359], [0.837, 1.283, 15.254], [7.697, 0.242, 5.736], [2.507, 1.626, 12.082], [8.454, 5.959, 6.092], [9.288, 1.549, 12.272], [2.127, 4.538, 13.142], [4.69, 5.706, 11.917], [3.634, 6.554, 8.074], [2.22, 6.694, 5.909], [3.717, 4.919, 12.942], [1.938, 1.7, 6.825], [7.77, 4.581, 5.502], [6.352, 8.117, 5.996], [4.83, 7.526, 5.852], [7.762, 5.622, 10.144], [5.605, 10.473, 10.591], [7.814, 3.426, 11.4], [3.028, 2.708, 6.123], [8.914, 8.738, 8.833], [9.05, 5.682, 9.167], [8.655, 2.882, 7.019], [9.237, 2.058, 9.54], [4.459, 7.311, 12.209], [1.28, 5.583, 12.168], [2.747, 1.913, 10.483], [9.203, 2.612, 11.11], [7.491, 9.409, 8.379], [9.236, 10.458, 5.293], [0.541, 7.594, 7.81], [0.902, 9.554, 11.691], [6.641, 9.567, 5.264], [3.904, 3.24, 8.471], [10.012, 4.357, 8.841], [6.764, 9.755, 9.738], [6.643, 8.289, 7.579], [3.168, 6.016, 9.505], [7.67, 5.008, 11.669], [10.158, 9.128, 12.638], [7.672, 0.173, 7.37], [10.417, 3.726, 11.182], [0.144, 10.117, 7.578], [0.609, 8.67, 5.409], [5.844, 3.1, 6.708], [0.024, 8.908, 8.658], [0.727, 7.261, 6.21], [7.322, 1.73, 5.184], [0.664, 5.082, 10.704], [3.713, 1.078, 12.947], [1.933, 4.984, 9.675], [1.306, 0.767, 5.652], [0.179, 10.134, 5.947], [3.474, 8.279, 11.32], [0.671, 2.4, 7.625], [8.659, 5.633, 12.754], [3.73, 6.478, 6.476], [7.495, 7.1, 5.45], [5.059, 1.155, 9.6], [7.357, 3.101, 6.09], [7.31, 1.81, 19.408], [2.257, 2.322, 19.952], [7.451, 7.209, 23.388], [3.606, 3.574, 19.128], [2.423, 9.422, 16.655], [8.599, 1.96, 23.816], [4.093, 0.807, 15.964], [8.925, 3.711, 22.003], [6.346, 10.149, 17.728], [10.297, 5.531, 20.194], [3.348, 5.456, 23.813], [0.951, 3.707, 21.81], [0.912, 8.959, 23.768], [2.211, 0.238, 19.844], [7.618, 9.287, 16.136], [8.6, 8.958, 23.816], [6.576, 3.614, 19.72], [6.2, 3.712, 21.803], [0.642, 8.295, 16.788], [2.162, 1.097, 16.6], [1.545, 6.973, 19.657], [7.451, 3.709, 23.389], [3.354, 8.963, 23.812], [6.158, 8.961, 23.757], [4.79, 8.962, 22.282], [10.36, 7.796, 18.915], [10.042, 8.96, 22.294], [3.354, 1.96, 23.812], [8.124, 7.935, 14.754], [3.67, 3.709, 21.995], [7.576, 7.541, 18.139], [1.892, 6.801, 17.639], [2.285, 8.764, 20.001], [3.675, 7.21, 22.003], [10.033, 2.022, 20.26], [4.79, 1.961, 22.282], [7.454, 0.208, 23.389], [0.91, 1.961, 23.77], [10.042, 1.96, 22.295], [2.204, 3.708, 23.393], [4.446, 9.401, 17.066], [9.916, 6.433, 16.608], [8.923, 7.213, 21.998], [6.154, 5.46, 23.76], [2.204, 7.209, 23.393], [6.201, 7.208, 21.801], [0.953, 7.212, 21.809], [4.946, 5.287, 20.096], [3.674, 0.212, 21.996], [2.578, 3.093, 17.363], [1.679, 4.864, 14.632], [2.209, 0.209, 23.394], [3.932, 0.228, 18.736], [5.987, 7.1, 19.356], [4.758, 7.587, 17.919], [1.112, 0.481, 18.276], [5.383, 3.628, 18.094], [0.906, 5.464, 23.761], [5.559, 9.033, 15.417], [8.596, 5.462, 23.812], [4.788, 5.459, 22.284], [5.854, 0.373, 19.553], [6.158, 1.962, 23.756], [5.485, 8.933, 20.186], [2.222, 4.971, 19.463], [0.547, 3.582, 19.714], [7.529, 5.314, 19.378], [8.927, 0.209, 22.003], [0.952, 0.208, 21.813], [6.202, 0.209, 21.803], [9.141, 6.203, 18.444], [10.038, 5.463, 22.288], [6.186, 0.274, 12.029], [6.627, 6.146, 15.005], [10.137, 4.211, 18.033], [1.212, 4.927, 16.702], [7.632, 0.35, 14.915], [3.284, 7.212, 14.831], [2.24, 8.771, 12.239], [9.166, 10.493, 19.11], [1.223, 0.595, 12.076], [0.965, 7.818, 14.937], [9.846, 7.172, 13.675], [5.502, 2.894, 15.909], [9.732, 0.491, 13.994], [9.572, 9.549, 16.534], [5.443, 0.325, 14.003], [4.895, 2.17, 20.209]]}, "structure_after_r2SCAN": {"cell_angstrom": [10.5, 10.5, 29.0], "elements": "O O O O Si O Si O O O O O Si O O Si Si Si O Si Si O O O Si O Si O O Si O O O Si O O O O O Si Si O O Si O O O O O Si Si O O O O O O Si Si O Si O O O Si Si O O Si O O Si O O Hf Hf O O O O O O O O O Hf Hf O Hf O Hf Hf Hf Hf O O Hf O Hf O O O O O O O O Hf Hf O Hf Hf Hf O O O Hf O O O O O O Hf O Hf O O O O O O Hf Hf O O O Hf O O O O Hf Hf O Tl O Y O Tl O Tl O O Y Tl Y O Y O", "tags": "1011000011011110101110010000111011011111000100010111010000001110010100101121121211222112121112222122121112122222112222212112111112122121111222121111111111111111", "positions_angstrom": [[2.708, 7.381, 10.178], [8.443, 6.073, 7.725], [6.187, 5.346, 12.275], [4.272, 9.496, 10.598], [9.724, 2.888, 8.207], [2.887, 0.908, 7.911], [4.263, 3.494, 6.879], [10.034, 6.24, 5.715], [0.681, 9.302, 10.09], [1.985, 3.063, 12.698], [4.219, 4.968, 6.212], [10.2, 6.339, 10.134], [3.628, 1.766, 9.129], [4.369, 5.376, 10.358], [0.94, 1.566, 15.117], [7.697, 0.242, 5.736], [2.49, 1.655, 12.059], [8.454, 5.959, 6.092], [9.276, 1.554, 12.23], [2.124, 4.61, 13.047], [4.688, 5.726, 11.891], [3.634, 6.554, 8.074], [2.22, 6.694, 5.909], [3.73, 4.984, 12.971], [1.938, 1.7, 6.825], [7.77, 4.581, 5.502], [6.352, 8.117, 5.996], [4.83, 7.526, 5.852], [7.77, 5.652, 10.149], [5.583, 10.479, 10.525], [7.83, 3.481, 11.444], [3.028, 2.708, 6.123], [8.914, 8.739, 8.831], [9.046, 5.691, 9.157], [8.655, 2.882, 7.019], [9.213, 2.082, 9.539], [4.476, 7.344, 12.118], [1.366, 5.613, 11.999], [2.732, 1.909, 10.459], [9.196, 2.644, 11.102], [7.491, 9.409, 8.379], [9.236, 10.458, 5.293], [0.541, 7.594, 7.81], [0.891, 9.562, 11.695], [6.641, 9.567, 5.264], [3.904, 3.24, 8.471], [10.012, 4.357, 8.841], [6.75, 9.729, 9.728], [6.643, 8.289, 7.579], [3.144, 5.999, 9.481], [7.693, 5.071, 11.683], [10.168, 9.136, 12.657], [7.672, 0.173, 7.37], [10.414, 3.753, 11.176], [0.144, 10.117, 7.578], [0.609, 8.67, 5.409], [5.844, 3.1, 6.708], [0.024, 8.908, 8.658], [0.727, 7.261, 6.21], [7.322, 1.73, 5.184], [0.664, 5.076, 10.602], [3.701, 1.11, 12.913], [1.909, 4.964, 9.546], [1.306, 0.767, 5.652], [0.179, 10.134, 5.947], [3.461, 8.299, 11.241], [0.671, 2.4, 7.625], [8.66, 5.727, 12.775], [3.73, 6.478, 6.476], [7.495, 7.1, 5.45], [5.064, 1.174, 9.551], [7.357, 3.101, 6.09], [7.439, 2.249, 19.149], [2.433, 2.761, 19.785], [7.607, 7.655, 23.19], [3.764, 4.019, 18.931], [2.523, 9.843, 16.517], [8.755, 2.406, 23.618], [4.251, 1.189, 15.858], [9.081, 4.157, 21.805], [6.436, 10.524, 17.57], [10.436, 5.971, 19.996], [3.505, 5.902, 23.616], [1.107, 4.153, 21.612], [1.068, 9.405, 23.571], [2.304, 0.689, 19.67], [7.666, 9.467, 16.047], [8.756, 9.404, 23.618], [6.725, 4.049, 19.518], [6.356, 4.158, 21.606], [0.803, 8.699, 16.575], [2.299, 1.519, 16.411], [1.652, 7.399, 19.453], [7.607, 4.155, 23.192], [3.511, 9.409, 23.615], [6.314, 9.407, 23.56], [4.947, 9.408, 22.085], [10.463, 8.202, 18.67], [10.198, 9.406, 22.096], [3.51, 2.406, 23.614], [8.055, 8.054, 14.712], [3.826, 4.155, 21.797], [7.686, 7.959, 17.875], [2.002, 7.206, 17.455], [2.366, 9.205, 19.791], [3.831, 7.656, 21.805], [10.206, 2.459, 20.063], [4.946, 2.407, 22.085], [7.61, 0.654, 23.192], [1.066, 2.407, 23.573], [10.198, 2.406, 22.097], [2.36, 4.154, 23.195], [4.522, 9.784, 16.955], [10.008, 6.777, 16.348], [9.079, 7.659, 21.8], [6.31, 5.906, 23.562], [2.36, 7.655, 23.196], [6.357, 7.654, 21.604], [1.109, 7.658, 21.611], [5.105, 5.722, 19.911], [3.83, 0.658, 21.798], [2.664, 3.52, 17.21], [1.541, 5.033, 14.469], [2.365, 0.655, 23.197], [4.045, 0.655, 18.614], [6.124, 7.516, 19.176], [4.831, 7.961, 17.816], [1.226, 0.959, 18.088], [5.531, 4.071, 17.893], [1.062, 5.91, 23.564], [5.586, 9.287, 15.331], [8.752, 5.908, 23.615], [4.944, 5.905, 22.087], [5.978, 0.801, 19.36], [6.314, 2.408, 23.559], [5.633, 9.364, 20.0], [2.384, 5.416, 19.295], [0.724, 4.02, 19.518], [7.664, 5.77, 19.181], [9.083, 0.655, 21.806], [1.109, 0.654, 21.616], [6.358, 0.655, 21.606], [9.271, 6.603, 18.209], [10.194, 5.909, 22.091], [6.175, 0.314, 11.947], [6.531, 6.33, 14.889], [10.258, 4.634, 17.863], [1.348, 5.318, 16.523], [7.681, 0.538, 14.82], [3.398, 7.469, 14.648], [2.258, 8.791, 12.195], [9.307, 11.01, 18.848], [1.216, 0.61, 12.09], [1.129, 8.092, 14.787], [9.837, 7.221, 13.821], [5.985, 3.056, 15.84], [9.818, 0.578, 13.975], [9.669, 9.821, 16.185], [5.536, 0.548, 13.899], [5.061, 2.636, 20.01]]}, "run_times": ["melt and quench of 2 cells with the learned potential PET-MAD, 64 runs (160 atoms): 2,143 to 5,660 s each on 4 vCPUs (AMD EPYC, Intel Xeon).", "r²SCAN relaxation, 124 runs (160 atoms): 97 to 1,588 s each on 16 vCPUs (AMD EPYC, Intel Xeon).", "HSE06 single point, 4 runs (160 atoms): 531 to 1,010 s each on 16 vCPUs (AMD EPYC, Intel Xeon)."]}